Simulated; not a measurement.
{"formula": "Au8Zn2Ge", "space_group": "Cm", "property": "electric field gradients and quadrupole couplings", "method": {"name": "r²SCAN", "program": "dft", "known_error": "These runs use's own PAW data, which differ from the ground state's."}, "notes": ["The gradients are for atoms at rest. Vzz is the tensor's principal value of largest size. A coupling is the size of eQVzz/h, for the isotope's tabulated quadrupole moment Q (Stone, IAEA, INDC(NDS)-0833, 2021). A site's number counts its element's sites in the structure's order.", "Spin–orbit coupling is left out, which can move the gradients at and beside Au. In our tests it moved some heavy elements' by next to nothing, and Bi's in Bi₂Se₃ by over half."], "caution": "Some of these results are doubtful; see the notes after them.", "values": {"sites": {"Au1": {"Vzz_1e21_V_per_m2": 8.45, "asymmetry": 0.7, "Vzz_axis": "at 69° to its shortest bond (to Ge)", "isotope": "197Au", "quadrupole_coupling_size_MHz": 112, "highest_NQR_line_MHz": 60.3}, "Au2": {"Vzz_1e21_V_per_m2": -10.2, "asymmetry": 0.66, "Vzz_axis": "at 85° to its shortest bond (to Zn)", "isotope": "197Au", "quadrupole_coupling_size_MHz": 135, "highest_NQR_line_MHz": 72.3}, "Au3": {"Vzz_1e21_V_per_m2": 10.3, "asymmetry": 0.65, "Vzz_axis": "along a", "isotope": "197Au", "quadrupole_coupling_size_MHz": 137, "highest_NQR_line_MHz": 72.9}, "Au4": {"Vzz_1e21_V_per_m2": -8.12, "asymmetry": 0.66, "Vzz_axis": "at 50° to its shortest bond (to Zn)", "isotope": "197Au", "quadrupole_coupling_size_MHz": 107, "highest_NQR_line_MHz": 57.4}, "Au5": {"Vzz_1e21_V_per_m2": 6.15, "asymmetry": 0.99, "isotope": "197Au", "quadrupole_coupling_size_MHz": 81.3, "highest_NQR_line_MHz": 46.8}, "Zn": {"Vzz_1e21_V_per_m2": -3.92, "asymmetry": 0.62, "isotope": "67Zn", "quadrupole_coupling_size_MHz": 11.6, "highest_NQR_line_MHz": 3.26}, "Ge": {"Vzz_1e21_V_per_m2": 2.65, "asymmetry": 0.3, "isotope": "73Ge", "quadrupole_coupling_size_MHz": 12.6, "highest_NQR_line_MHz": 2.08}}}, "structure": {"cell": {"a": 7.933, "b": 10.904, "c": 4.761, "beta": 111.82}, "sites": [["Au", "2a", 0, 0, 0], ["Au", "2a", 0.2957, 0, 0.7937], ["Au", "4b", 0.021, 0.2768, 0.9347], ["Au", "4b", 0.2138, 0.3659, 0.5473], ["Au", "4b", 0.3297, 0.1411, 0.3144], ["Zn", "4b", 0.0299, 0.1489, 0.4622], ["Ge", "2a", 0.6782, 0, 0.0379]], "relaxed_in": "r²SCAN", "starting_structure": "a calculated one from the Alexandria database"}, "ground_state": {"method": "r²SCAN", "program": "dft", "energy_above_hull_meV_per_atom": 42, "magnetic_order": "none"}, "notes_on_the_results": {"notes": ["At Au1, a coarser mesh of k-points changes the gradient by 6%.", "At Au5, a coarser mesh of k-points changes the gradient by 6%.", "By Löwdin's projections in the DFT code, Au1's d orbitals hold 9.72 electrons, and dxy + dx²−y² − (dxz + dyz)/2 − dz² is −0.01, with z along the axis of Vzz; Au2's d orbitals hold 9.75 electrons, and dxy + dx²−y² − (dxz + dyz)/2 − dz² is −0.02, with z along the axis of Vzz; Au3's d orbitals hold 9.75 electrons, and dxy + dx²−y² − (dxz + dyz)/2 − dz² is −0.04, with z along the axis of Vzz. These counts move charge from anions to cations, so they compare only between sites with like neighbours, and to about 0.03 electron. A positive imbalance makes Vzz more positive, but uneven p orbitals, which aren't counted, often outweigh it.", "The gradient at Au1, Au2, Au3, Au4 and Au5 is less sure than the known error says. Those of linear gold(I) were 11 to 38% too small, and those of square-planar gold(III) up to 1.9 mm/s off, most of all where the measured one is near zero.", "At Zn and Ge, a coarser mesh of k-points may change the gradient by up to a quarter, or by 0.04 × 10²¹ V/m² where it is small.", "Where the asymmetry is near 1, Vzz's sign and axis say little."]}, "run_times": {"this_property": ["r²SCAN single point with electric field gradients (11 atoms, 1,134 k-points): 89 s on 16 vCPUs (Intel Xeon).", "r²SCAN single point with electric field gradients on a coarser k-mesh as a check (11 atoms, 480 k-points): 1.9 min on 4 vCPUs (Intel Xeon).", "r²SCAN single point (11 atoms, 480 k-points): 40 s on 16 vCPUs (AMD EPYC).", "Together these used 42 vCPU-minutes."]}}